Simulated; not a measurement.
{"material": "amorphous SiO₂/largely crystalline HfO₂ with an oxide layer of 75% Ce and 25% Ga", "family": "dipole layers between amorphous silica and largely crystalline hafnia", "design": {"dopant": "Ce", "codopant": "Ga", "share": 25}, "added_cations_1e14_per_cm2": {"Ce": 5.44, "Ga": 1.81}, "method": "Learned potentials made this structure. NEP89 quenched the two films, and PET-MAD relaxed them, and then, with every mass set to 25 u, melted the middle of the stack at 5000 K, held it at 3200 K for 4.5 ps, cooled it to 1400 K in 9 ps and then to 100 K, and relaxed it. r²SCAN at 500 eV (PAW, Γ point, dipole correction) then relaxed it for up to 12 steps, towards 0.12 eV/Å. Atoms tagged 0 stayed where the potentials put them, and those tagged 2 moved as one body. The undoped stacks' and crystalline oxides' values were calculated beforehand in the DFT code, with the same PAW files. A threshold shift is the vacuum step of a blank, which is the same stack with a layer of HfO₂, less this stack's.", "check_against_measurements": "This method missed its check: for six elements, differences between mean shifts were 0.32 V off, where 0.25 was allowed and predicting no change gives 0.44. That supports a large change's direction, and not its size. The other quantities are unchecked. No measured shift was compared for Ce. No measured shift was compared for Ga.", "limits": "There is no silicon channel, gate metal or fixed charge, and the layer was put at the interface by hand. The potentials have no explicit long-range electrostatics. PET-MAD's energies favour large dipoles more than r²SCAN's do, so it probably exaggerates differences between layers. The slab's free faces can set its gap. The melt's height is fixed by an assumed volume for each oxide, which the added thickness mostly repeats.", "note": "This is one small glass. Its step scatters from glass to glass by 0.6 to 1.2 V, depending on the layer, so only the mean of many is a prediction. A state's shares are as the DFT code divides it among the atoms, and another division would give other shares.", "zero_of_the_shifts": "The blank only adds HfO₂ to HfO₂, which should shift nothing, yet its vacuum step lies 0.26 ± 0.05 V from that of the stack with no layer, for an unknown cause. So the zero of these shifts is unsure by about that much, and those from the blank were mostly more negative than the measured ones.", "threshold_shift_of_all_cells_V": {"mean": -0.463, "standard_error": 0.065, "cells": 123, "mean_from_the_stack_with_no_layer": -0.201}, "r2SCAN": {"vacuum_step_hafnia_less_silica_eV": -1.656, "slab_gap_eV": 1.627, "highest_filled_state_shares": {"Si": 0.0, "O": 0.94, "Hf": 0.03, "Ce": 0.03, "Ga": 0.01}, "lowest_empty_state_shares": {"Si": 0.0, "O": 0.03, "Hf": 0.0, "Ce": 0.97, "Ga": 0.0}, "threshold_shift_V": -0.123, "largest_force_left_eV_per_angstrom": 0.061, "dopants": {"Ce": {"effective_coordination_number": 4.65, "oxygen_bond_angstrom": 2.213, "share_of_its_oxygens_on_Si": 0.28, "share_of_its_oxygens_on_Hf": 0.64}, "Ga": {"effective_coordination_number": 4.29, "oxygen_bond_angstrom": 1.859, "share_of_its_oxygens_on_Si": 0.22, "share_of_its_oxygens_on_Hf": 0.33}}, "Si_O_Si_bridges": 41, "oxygens_on_one_Si": 14, "O_O_bonds": 0}, "structure_from_the_learned_potentials": {"cell_angstrom": [10.5, 10.5, 29.0], "elements": "Si O O Si O O O O O O O O O O Si O O O O Si O Si O Si O O O Si O O Si O Si Si O O O O O Si O O Si Si Si Si Si O O O O O O Si Si O O O Si Si Si Si O O O O O O Si Si O O O O O Hf O O Hf Hf O O O Hf Hf O Hf O Hf O O Hf O O O O O O O O O O Hf Hf O Hf O Hf Hf Hf O O Hf O O O O O O O O Hf O O O O O O Hf O O Hf O Hf Hf O Hf O Hf Hf Hf O O O Ce O O O O O O O O Ga O O Ce Ce Ce O O O O Ga Ce Ce O", "tags": "01100000110010110111111101010010011001101110101111100110110000110000011012222112121222122211122222122121112111112111221112112121122211112221212211111111111111111111111", "positions_angstrom": [[5.218, 5.362, 7.803], [9.096, 2.304, 18.132], [7.873, 5.995, 9.412], [4.324, 3.213, 5.914], [1.137, 1.319, 5.73], [6.629, 0.207, 5.932], [0.399, 10.289, 7.884], [4.559, 6.758, 7.244], [3.582, 2.259, 9.751], [1.799, 3.336, 18.932], [2.836, 3.386, 5.272], [2.194, 7.564, 6.46], [0.978, 8.569, 9.828], [7.838, 1.337, 8.05], [2.121, 2.84, 9.164], [6.083, 7.164, 11.172], [4.456, 1.588, 6.043], [8.957, 9.232, 9.466], [0.907, 1.994, 15.778], [10.499, 5.316, 11.608], [5.342, 5.496, 9.377], [4.7, 9.635, 9.228], [4.004, 10.099, 10.591], [4.795, 2.937, 10.633], [0.028, 6.51, 5.312], [6.255, 9.186, 9.598], [10.154, 7.907, 7.465], [1.423, 7.748, 11.175], [5.563, 3.87, 5.038], [4.366, 4.037, 7.337], [2.69, 5.062, 10.918], [4.326, 9.26, 6.092], [7.028, 4.199, 5.74], [9.032, 4.941, 8.928], [1.783, 8.854, 12.296], [3.38, 8.829, 8.456], [7.637, 2.713, 5.948], [2.658, 6.699, 10.846], [3.059, 0.258, 13.688], [1.472, 2.885, 6.009], [2.234, 4.428, 9.509], [6.81, 4.763, 11.541], [6.634, 7.989, 12.448], [0.607, 7.782, 6.142], [3.765, 8.224, 19.358], [0.201, 0.11, 6.263], [7.634, 9.753, 10.291], [1.17, 1.788, 9.911], [4.684, 2.886, 14.251], [0.766, 6.915, 15.374], [7.706, 0.898, 10.466], [1.792, 2.91, 7.6], [9.182, 0.542, 5.951], [6.573, 5.839, 10.399], [7.548, 2.143, 9.407], [9.522, 5.233, 7.361], [6.084, 2.832, 9.645], [0.162, 6.932, 11.778], [10.381, 8.952, 8.697], [7.81, 1.194, 6.448], [5.103, 0.162, 6.484], [3.623, 8.076, 7.031], [10.231, 5.134, 10.005], [7.6, 9.141, 11.815], [5.194, 0.178, 8.092], [0.514, 9.245, 5.428], [6.644, 5.122, 7.035], [0.252, 3.848, 5.536], [9.777, 5.136, 5.774], [5.845, 2.128, 13.384], [1.221, 0.822, 18.281], [8.309, 4.967, 5.052], [1.27, 9.483, 16.393], [5.493, 8.47, 22.137], [5.494, 5.751, 21.953], [1.996, 7.005, 23.534], [1.995, 5.752, 21.953], [6.46, 2.66, 16.826], [2.163, 5.247, 19.719], [5.491, 1.75, 23.526], [5.811, 5.231, 15.076], [3.741, 0.457, 23.891], [4.141, 9.505, 20.307], [7.242, 9.588, 22.423], [0.243, 4.342, 22.44], [1.99, 3.225, 22.144], [4.963, 3.738, 16.16], [7.24, 2.897, 23.96], [8.99, 1.75, 23.529], [8.993, 3.228, 22.148], [0.187, 9.875, 20.247], [7.346, 3.442, 18.365], [7.355, 7.765, 16.69], [7.242, 8.152, 23.957], [1.986, 0.501, 21.939], [8.997, 5.756, 21.959], [8.99, 0.503, 21.94], [1.995, 8.472, 22.136], [7.21, 4.645, 20.264], [0.24, 2.896, 23.962], [5.491, 0.499, 21.939], [7.232, 7.173, 19.702], [3.743, 4.34, 22.433], [1.76, 1.583, 20.052], [7.18, 2.967, 13.485], [8.96, 6.008, 19.832], [3.744, 8.153, 23.955], [5.461, 5.86, 19.748], [5.525, 0.684, 19.873], [0.416, 2.838, 17.481], [8.508, 4.943, 15.258], [1.494, 4.711, 11.984], [5.494, 7.004, 23.535], [5.705, 10.252, 18.12], [8.926, 9.912, 18.237], [3.746, 1.901, 16.393], [7.24, 0.455, 23.896], [3.746, 5.708, 23.908], [4.074, 4.286, 11.302], [5.069, 7.715, 18.459], [5.106, 1.99, 11.905], [3.744, 9.588, 22.419], [9.98, 7.371, 18.593], [0.199, 5.02, 20.299], [7.244, 5.708, 23.913], [3.368, 6.911, 15.312], [8.994, 8.474, 22.145], [7.257, 9.895, 20.284], [7.098, 8.773, 18.43], [5.493, 3.224, 22.141], [0.251, 5.709, 23.916], [1.99, 1.75, 23.527], [10.42, 2.058, 20.401], [8.956, 0.835, 19.788], [7.625, 4.866, 13.415], [5.344, 8.496, 13.341], [0.245, 9.59, 22.421], [0.238, 0.455, 23.896], [8.996, 7.007, 23.541], [0.398, 9.187, 18.353], [7.242, 4.342, 22.438], [2.464, 8.78, 18.577], [3.741, 2.898, 23.957], [0.248, 8.153, 23.955], [2.27, 0.544, 11.388], [6.144, 0.658, 13.939], [8.589, 5.042, 18.131], [5.58, 4.771, 18.046], [0.422, 4.676, 16.76], [2.423, 6.083, 18.011], [3.756, 1.433, 19.364], [7.116, 1.938, 19.75], [8.547, 3.412, 9.228], [4.738, 10.108, 14.027], [1.507, 2.013, 12.571], [7.308, 6.979, 13.531], [5.501, 7.265, 15.489], [2.032, 8.573, 14.703], [9.349, 6.274, 16.38], [3.912, 4.432, 20.344], [9.423, 4.762, 12.613], [4.215, 9.342, 15.668], [2.961, 4.254, 15.734], [2.031, 5.738, 16.272], [2.368, 2.516, 14.412], [3.382, 0.204, 17.302], [3.597, 6.891, 20.239]]}, "structure_after_r2SCAN": {"cell_angstrom": [10.5, 10.5, 29.0], "elements": "Si O O Si O O O O O O O O O O Si O O O O Si O Si O Si O O O Si O O Si O Si Si O O O O O Si O O Si Si Si Si Si O O O O O O Si Si O O O Si Si Si Si O O O O O O Si Si O O O O O Hf O O Hf Hf O O O Hf Hf O Hf O Hf O O Hf O O O O O O O O O O Hf Hf O Hf O Hf Hf Hf O O Hf O O O O O O O O Hf O O O O O O Hf O O Hf O Hf Hf O Hf O Hf Hf Hf O O O Ce O O O O O O O O Ga O O Ce Ce Ce O O O O Ga Ce Ce O", "tags": "01100000110010110111111101010010011001101110101111100110110000110000011012222112121222122211122222122121112111112111221112112121122211112221212211111111111111111111111", "positions_angstrom": [[5.218, 5.362, 7.803], [9.421, 2.282, 18.069], [7.926, 5.967, 9.43], [4.324, 3.213, 5.914], [1.137, 1.319, 5.73], [6.629, 0.207, 5.932], [0.399, 10.289, 7.884], [4.559, 6.758, 7.244], [3.606, 2.262, 9.754], [2.136, 3.337, 18.842], [2.836, 3.386, 5.272], [2.194, 7.564, 6.46], [0.992, 8.602, 9.835], [7.838, 1.337, 8.05], [2.165, 2.879, 9.151], [6.157, 7.164, 11.132], [4.456, 1.588, 6.043], [8.962, 9.236, 9.454], [1.233, 1.958, 15.733], [10.568, 5.308, 11.536], [5.373, 5.488, 9.377], [4.697, 9.642, 9.228], [3.995, 10.12, 10.582], [4.835, 2.925, 10.628], [0.028, 6.51, 5.312], [6.256, 9.212, 9.618], [10.154, 7.907, 7.465], [1.471, 7.751, 11.153], [5.563, 3.87, 5.038], [4.366, 4.037, 7.337], [2.764, 5.081, 10.886], [4.326, 9.26, 6.092], [7.028, 4.199, 5.74], [9.074, 4.922, 8.92], [1.845, 8.836, 12.29], [3.38, 8.829, 8.456], [7.637, 2.713, 5.948], [2.721, 6.721, 10.828], [3.198, 0.222, 13.676], [1.472, 2.885, 6.009], [2.34, 4.469, 9.458], [6.811, 4.755, 11.558], [6.719, 7.975, 12.4], [0.607, 7.782, 6.142], [4.093, 8.203, 19.258], [0.201, 0.11, 6.263], [7.649, 9.77, 10.279], [1.181, 1.876, 9.928], [4.972, 2.861, 14.246], [1.047, 6.891, 15.279], [7.739, 0.909, 10.47], [1.792, 2.91, 7.6], [9.182, 0.542, 5.951], [6.614, 5.814, 10.389], [7.575, 2.147, 9.403], [9.522, 5.233, 7.361], [6.112, 2.84, 9.623], [0.211, 6.924, 11.729], [10.381, 8.952, 8.697], [7.81, 1.194, 6.448], [5.103, 0.162, 6.484], [3.623, 8.076, 7.031], [10.321, 5.127, 9.934], [7.671, 9.144, 11.798], [5.194, 0.178, 8.092], [0.514, 9.245, 5.428], [6.644, 5.122, 7.035], [0.252, 3.848, 5.536], [9.777, 5.136, 5.774], [6.062, 2.089, 13.306], [1.56, 0.802, 18.238], [8.309, 4.967, 5.052], [1.522, 9.454, 16.33], [5.823, 8.452, 22.04], [5.824, 5.733, 21.855], [2.326, 6.988, 23.437], [2.325, 5.734, 21.855], [6.775, 2.618, 16.757], [2.481, 5.241, 19.63], [5.821, 1.732, 23.428], [6.072, 5.198, 15.029], [4.071, 0.439, 23.793], [4.49, 9.478, 20.202], [7.572, 9.57, 22.326], [0.573, 4.325, 22.343], [2.32, 3.207, 22.046], [5.247, 3.696, 16.158], [7.569, 2.88, 23.863], [9.32, 1.732, 23.431], [9.322, 3.211, 22.05], [0.48, 9.815, 20.158], [7.673, 3.405, 18.283], [7.636, 7.743, 16.586], [7.572, 8.134, 23.859], [2.316, 0.484, 21.842], [9.327, 5.739, 21.861], [9.319, 0.485, 21.842], [2.325, 8.454, 22.039], [7.539, 4.628, 20.163], [0.57, 2.879, 23.864], [5.821, 0.482, 21.841], [7.55, 7.149, 19.582], [4.072, 4.322, 22.335], [2.117, 1.619, 19.99], [7.418, 2.896, 13.362], [9.271, 5.974, 19.734], [4.074, 8.136, 23.858], [5.783, 5.84, 19.66], [5.864, 0.657, 19.781], [0.736, 2.814, 17.415], [8.758, 4.941, 15.156], [1.558, 4.715, 11.929], [5.824, 6.986, 23.438], [6.022, 10.219, 18.024], [9.246, 9.904, 18.132], [4.024, 1.915, 16.38], [7.569, 0.438, 23.798], [4.076, 5.691, 23.81], [4.117, 4.272, 11.312], [5.379, 7.688, 18.344], [5.206, 1.986, 11.889], [4.074, 9.571, 22.322], [10.258, 7.345, 18.471], [0.519, 5.005, 20.19], [7.574, 5.691, 23.816], [3.644, 6.894, 15.235], [9.324, 8.457, 22.048], [7.585, 9.865, 20.184], [7.434, 8.764, 18.333], [5.823, 3.206, 22.044], [0.581, 5.692, 23.818], [2.319, 1.732, 23.43], [10.762, 2.024, 20.319], [9.289, 0.815, 19.703], [7.717, 4.832, 13.387], [5.424, 8.468, 13.287], [0.574, 9.573, 22.324], [0.568, 0.438, 23.799], [9.326, 6.989, 23.444], [0.693, 9.157, 18.269], [7.572, 4.325, 22.34], [2.788, 8.78, 18.493], [4.07, 2.88, 23.859], [0.578, 8.135, 23.857], [2.214, 0.544, 11.33], [6.338, 0.602, 13.832], [8.911, 5.007, 18.03], [5.886, 4.747, 17.961], [0.716, 4.638, 16.656], [2.694, 6.096, 17.928], [4.093, 1.399, 19.278], [7.44, 1.917, 19.672], [8.592, 3.4, 9.248], [4.896, 10.11, 13.943], [1.654, 2.028, 12.59], [7.41, 6.978, 13.486], [5.76, 7.256, 15.427], [2.284, 8.555, 14.616], [9.616, 6.254, 16.287], [4.238, 4.419, 20.244], [9.469, 4.753, 12.505], [4.446, 9.33, 15.611], [3.264, 4.256, 15.673], [2.298, 5.718, 16.196], [2.65, 2.533, 14.346], [3.675, 0.18, 17.249], [3.919, 6.881, 20.15]]}, "run_times": ["melt and quench of 2 cells with the learned potential PET-MAD, 64 runs (167 atoms): 2,063 to 5,001 s each on 4 vCPUs (AMD EPYC, Intel Xeon).", "r²SCAN relaxation, 128 runs (167 atoms): 434 to 13,799 s each on 16 vCPUs (AMD EPYC, Intel Xeon).", "HSE06 single point, 4 runs (167 atoms): 563 to 1,136 s each on 16 vCPUs (AMD EPYC, Intel Xeon)."]}